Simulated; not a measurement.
{"formula": "Y2PSe", "space_group": "I4_1/amd", "property": "relaxed structure and formation energy", "method": {"name": "r²SCAN", "program": "dft", "known_error": "On compounds other than oxides and halides in our tests, it missed measured formation enthalpies by 0.06 eV per atom and volumes by 1.6% on average. Its competing phases and elements may have used any of our builds. Put on one zero, their energies agreed within 0.13 meV per atom in nine of ten, but about one magnetic run in fifty ended in another state."}, "notes": ["A learned potential took the relaxation's first steps, and DFT finished it. No distortion of lower symmetry was looked for, except any that an order of spins or orbitals brings, so the crystal may be unstable against one.", "The hull is built from a list of measured and predicted phases of these elements, in the same method. Most of those were relaxed by a learned potential and then loosely by DFT, which in a few left the potential's cell as it was.", "In our tests the cohesive energies of 22 transition metals missed by 0.4 eV per atom on average, and a compound carries its elements' errors in proportion.", "The states at the Fermi level are averaged over about 0.1 eV.", "The formation energy is relative to hcp Y (ferromagnetic in r²SCAN, unlike the real metal; the moments lower that metal by about 40 meV per Y atom), black P (measured enthalpies usually start from red P or else from white P, which lies higher) and trigonal Se."], "structure": {"origin_choice": 2, "cell": {"a": 5.708, "c": 11.479}, "sites": [["Y", "8e", 0, 0.25, 0.1149], ["P", "4a", 0, 0.75, 0.125], ["Se", "4b", 0, 0.25, 0.375]], "relaxed_in": "r²SCAN", "before_relaxation": {"source": "a calculated one, made by putting other elements into a structure from the Materials Project or the Crystallography Open Database and relaxing it with the learned potential PET-OMat", "space_group": "I4_1/amd", "origin_choice": 2, "cell": {"a": 5.707, "c": 11.486}, "sites": [["Y", "8e", 0, 0.25, 0.1146], ["P", "4a", 0, 0.75, 0.125], ["Se", "4b", 0, 0.25, 0.375]]}}, "values": {"formation_energy_eV_per_atom": -2.03, "energy_above_hull_meV_per_atom": 18, "cohesive_energy_eV_per_atom": 5.57, "band_gap_eV": 0.0, "states_at_fermi_level_per_eV_per_atom": 0.32, "unenhanced_sommerfeld_coefficient_mJ_per_K2_per_mol_of_atoms": 0.75, "density_g_per_cm3": 5.11, "volume_Å3_per_atom": 23.37, "magnetic_order": "none", "dimensions_of_bonding": 3, "is_polar": false, "nearest_neighbours_Å": {"Y–P": 2.75, "Y–Se": 2.86}, "neighbours": {"Y": "3 P (1 at 2.75 and 2 at 2.86 Å) and 3 Se (2 at 2.86 and 1 at 2.99 Å) [YP₃Se₃ octahedron]", "P": "6 Y (2 at 2.75 and 4 at 2.86 Å)", "Se": "6 Y (4 at 2.86 and 2 at 2.99 Å)"}, "shortest_distances_of_other_pairs_Å": {"Y–Y": 3.89}, "lowest_mixture_of_other_formulas": [{"formula": "Y3PSe2", "space_group": "Immm", "share_of_atoms": 0.5, "formation_energy_eV_per_atom": -2.044, "structure_is_from": "Alexandria"}, {"formula": "Y3P2Se", "space_group": "P-3m1", "share_of_atoms": 0.5, "formation_energy_eV_per_atom": -2.01, "structure_is_from": "OQMD"}], "energy_above_that_mixture_meV_per_atom": -3}, "notes_on_the_results": {"notes": ["Through its 3 P and 3 Se, Y shares edges with 12 Y, and corners with 6 Y (Y–P/Se–Y 175 to 180°).", "The crystal lies 18 meV per atom above another structure of this formula, one built by analogy with a form of Y₂PS, in space group R-3m. That structure has a formation energy of −2.048 eV per atom and 23.4 Å³ per atom, and is listed with 4 atoms in its primitive cell. On its own mesh of k-points, that structure's gap is zero in r²SCAN.", "No lower state came from starting with parallel spins."]}, "run_times": {"relaxation_and_ground_state": ["r²SCAN single point, 5 runs (8 atoms): from 3 s (200 k-points, light settings) to 16 s (200 k-points, spin-polarised, light settings) on 4 vCPUs, summing to 47 s.", "r²SCAN relaxation, 2 runs (8 atoms): 14 s (200 k-points, 4 steps) and 21 s (432 k-points, 5 steps) on 4 vCPUs (Intel Xeon).", "r²SCAN single point with band energies (8 atoms, 245 k-points, bands at 105 k-points): 12 s on 4 vCPUs (AMD EPYC 9R45).", "Together these used 6.3 vCPU-minutes."]}}